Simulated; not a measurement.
{"formula": "YScSe3", "space_group": "C2/m", "property": "point defect", "of": {"defect": "interstitial H"}, "method": {"name": "r²SCAN+rVV10 supercell at one k-point, searched from several starting structures in PBEsol, corrected for its size, and set against HSE06's band edges", "program": "VASP 6.6.1, with our DFT code for the band edges and the permittivity, and pydefect 0.10.1 for the correction", "known_error": "Hydrogen's levels were 0.07 eV from measured ones on average in eight semiconductors; formation energies were 0.5 eV off for Schottky and Frenkel pairs, nearly all in halides, and a like calculation of neutral oxygen vacancies was 0.8 eV off."}, "notes": ["Charges from +1 to −1 were calculated, in a supercell of 50 atoms whose images lie 11.0 Å apart. There, at one mean-value k-point, away from Γ, VASP relaxed twelve defect structures with PBEsol, and then, with r²SCAN+rVV10, the best at each charge that the defect held. A relaxation stops, often at its first step in the second functional, once it is predicted to gain under 4 meV more in the first or 8 meV in the second, and that gain is counted. One that runs out of steps may have up to 50 meV left. The size correction (after Kumagai and Oba) uses a static permittivity of 18 to 26 by axis.", "H₂ is taken as no richer than at 1000 K and 1 bar, and all else is at 0 K.", "Only its likeliest places were calculated, so a lower one may have been missed. Only the nearest neighbours are listed, so longer bonds may be left out."], "caution": "The crystal's structure or ground state is in some doubt; see the notes after the results.", "structure": {"cell": {"a": 6.822, "b": 12.063, "c": 6.68, "beta": 109.79}, "sites": [["Y", "4g", 0, 0.3318, 0], ["Sc", "2a", 0, 0, 0], ["Sc", "2d", 0, 0.5, 0.5], ["Se", "4i", 0.25, 0, 0.743], ["Se", "8j", 0.244, 0.156, 0.2535]], "relaxed_in": "r²SCAN+rVV10", "starting_structure": "a calculated one from the Alexandria database"}, "values": {"host_band_gap_eV": 1.44, "stable_charges": [1, -1], "transition_levels": [{"charges": "+1/-1", "above_valence_band_eV": 1.2, "below_conduction_band_eV": 0.24}], "formation_energy_with_fermi_level_at_valence_band_top_eV": {"+1": 0.51, "-1": 2.92}, "formation_energy_with_fermi_level_in_mid_gap_eV": 1.23, "growth_for_these_energies": {"favours_the_defect": "most", "chemical_potentials_from_elements_at_0_K_eV": {"H": -0.71}, "in_equilibrium_with": ["H₂ gas at 1000 K and 1 bar"]}}, "ground_state": {"method": "r²SCAN+rVV10", "program": "our DFT code", "energy_above_hull_meV_per_atom": 25, "magnetic_order": "none"}, "notes_on_the_results": {"notes": ["Aligned by the mean electrostatic potential, HSE06's valence-band top lies 0.22 eV below r²SCAN+rVV10's, and its conduction-band bottom 0.23 eV above r²SCAN+rVV10's, whose gap is 0.99 eV with the supercell's settings. Unless it is said below, a deep level stays put while those edges move, so its depth changes by that edge's shift.", "The level (+1/−1) takes more than one electron at once (negative U), and there the charge 0 lies 0.22 eV higher by a hydrogen-like estimate.", "At a charge of +1, it has 1 Se at 1.56 Å. At a charge of −1, it has 1 Sc at 1.88 Å and 1 Y at 2.05 Å.", "The remaining notes are on the crystal's structure and ground state.", "At its size, the gap in r²SCAN+rVV10 is typically 20 to 40% too narrow, by our tests, and can be under half the real one."]}, "run_times": {"this_property": ["Our DFT code, r²SCAN single point, 2 runs (10 atoms): 8 s (36 k-points) and 21 s (180 k-points) on 4 vCPUs (AMD EPYC).", "Our DFT code, r²SCAN single point with band energies, 3 runs (10 atoms): from 12 s (80 k-points, bands at 4 k-points) to 25 s (36 k-points, bands at 68 k-points) on 4 vCPUs (AMD EPYC), summing to 50 s.", "Our DFT code, HSE06 single point (10 atoms, 4×4×4 k-mesh): 78 s on 16 vCPUs (AMD EPYC).", "Our DFT code, r²SCAN DFPT Γ-point phonons, permittivity and Born charges with their ground state (10 atoms, 4×4×4 k-mesh, further k-points of its own for the field's response): 65 s on 16 vCPUs (AMD EPYC).", "pydefect, finite-size charge corrections, 12 runs: 2 to 4 s each on 4 vCPUs (Intel Xeon), summing to 38 s.", "Its runs, timed or not, include those on the perfect crystal, and any on an element, but not those behind its hull of competing phases."]}}